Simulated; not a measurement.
{"formula": "Hf3N4", "space_group": "C2/m", "property": "point defect", "of": {"defect": "Ta on Hf's site", "site": ["Hf", "4i", 0.2272, 0, 0.7262]}, "method": {"name": "r²SCAN supercell at one k-point, searched from several starting structures in PBEsol, relaxed in VASP, given its energies by single points in our DFT code, corrected for its size, and set against HSE06's band edges", "program": "VASP 6.6.1 for the supercells' structures, with our DFT code for their energies, our DFT code for the band edges and the permittivity, and pydefect 0.10.1 for the correction", "known_error": "Twenty donors' levels were 0.15 eV from measured ones on average, but the seven deeper than 0.1 eV were 0.4 off and the worst 1.4; formation energies were 0.5 eV off for Schottky and Frenkel pairs, nearly all in halides, and a like calculation of neutral oxygen vacancies was 0.8 eV off. All those tests but the oxygen vacancies' had VASP's energies for the supercells, and not our DFT code's. The cells weren't relaxed again in our DFT code, which would usually change the energies only slightly."}, "notes": ["Charges from +1 to −1 were calculated, in a supercell of 63 atoms whose images lie 9.6 Å apart. There, at one mean-value k-point, away from Γ, VASP relaxed eleven defect structures with PBEsol, and then, with r²SCAN, the best at each charge that the defect held. A relaxation stops, often at its first step in the second functional, once it is predicted to gain under 4 meV more in the first or 8 meV in the second, and that gain is counted. One that runs out of steps may have up to 50 meV left. The size correction (after Kumagai and Oba) uses a static permittivity of 31 to 64 by axis. Of two sites it is on the one that is lowest at a charge of +1, by 0.19 eV in PBEsol. Its other charges were started only there, and on another site its levels may differ.", "Only the nearest neighbours are listed, so longer bonds may be left out.", "Spin–orbit coupling is left out, though it is strong in the 5d shell of Ta, so any level or spin that involves that shell is less sure.", "The remaining notes are on the crystal's structure and ground state.", "The gap in r²SCAN is typically 20 to 30% too narrow, by our tests."], "caution": "Some of these results are doubtful; see the notes after them.", "values": {"host_band_gap_eV": 1.89, "stable_charges": [1, 0], "further_charges_may_be_stable": true, "transition_levels": [{"charges": "+1/0", "above_valence_band_eV": 1.88, "below_conduction_band_eV": 0.0, "kind": "shallow donor"}], "formation_energy_with_fermi_level_at_valence_band_top_eV": {"+1": -1.76, "0": 0.12}, "formation_energy_with_fermi_level_in_mid_gap_eV": -0.82, "growth_for_these_energies": {"favours_the_defect": "most", "chemical_potentials_from_elements_at_0_K_eV": {"Ta": -1.69, "Hf": -3.0}, "in_equilibrium_with": ["N₂ gas at 1000 K and 1 bar", "solid TaN from the Materials Project"]}}, "structure": {"cell": {"a": 10.579, "b": 3.201, "c": 5.631, "beta": 105.48}, "sites": [["Hf", "2a", 0, 0, 0], ["Hf", "4i", 0.2272, 0, 0.7262], ["N", "4i", 0.1547, 0, 0.3401], ["N", "4i", 0.3799, 0, 0.1098]], "relaxed_in": "r²SCAN", "starting_structure": "a calculated one from the Open Quantum Materials Database"}, "ground_state": {"method": "r²SCAN", "program": "our DFT code", "energy_above_hull_meV_per_atom": 0, "magnetic_order": "none"}, "notes_on_the_results": {"notes": ["Aligned by the mean electrostatic potential, HSE06's valence-band top lies 0.43 eV below r²SCAN's, and its conduction-band bottom 0.12 eV above r²SCAN's, whose gap is 1.33 eV with the supercell's settings. These values leave out spin–orbit coupling, which hardly changes the ground state's gap. Unless it is said below, a deep level stays put while those edges move, so its depth changes by that edge's shift.", "The formation energies and levels are from single points in our DFT code with r²SCAN, at the same k-point, on the structures that VASP relaxed: the perfect cell's and the defect's at charges of +1, 0 and −1. The elements' energies are our DFT code's too, as the chemical potentials are. The structures, the spins, the orbitals that decide which states count and the band masses are VASP's. So are r²SCAN's own gap and band edges above.", "The level (+1/0) is shallow: no deeper state of its electron was found by a search that began in PBEsol, and a hydrogen-like model with a calculated band mass of 0.55 free-electron masses binds it by under 0.01 eV.", "At a charge of +1, it has 6 N at 2.00 to 2.32 Å, where Hf had 6 N at 2.10 to 2.33 Å.", "Where Ta has a partly filled d or f shell, its levels are less sure, since r²SCAN misplaces such a shell. At a charge of −1 the extra electrons spread widely from each of the search's usual starting structures that settled in PBEsol, whose conduction band lies too low. So four distorted starting structures were relaxed again at a k-point where that band lies 0.56 eV higher. None gave a settled structure with those electrons localised in the gap. A DX centre isn't ruled out.", "With the Fermi level at the valence-band top, the formation energy is 2.30 eV at a charge of −1. By these runs that charge is never stable, and in a larger cell the defect may not keep it.", "N₂ is taken as no richer than at 1000 K and 1 bar, and all else is at 0 K. With the Fermi level less than 1.76 eV above the valence-band top its energy is below zero, so it would form until it had pushed the Fermi level back."]}, "run_times": {"this_property": ["Our DFT code, r²SCAN single point (7 atoms, 108 k-points): 7 s on 4 vCPUs (Intel Xeon).", "Our DFT code, HSE06 single point with band energies (7 atoms, 196 k-points, bands at 4 k-points): 2.3 min on 16 vCPUs (Intel Xeon).", "Our DFT code, r²SCAN single point with band energies (7 atoms, 225 k-points, bands at 4 k-points): 10 s on 4 vCPUs (Intel Xeon).", "Our DFT code, r²SCAN DFPT Γ-point phonons, permittivity and Born charges with their ground state (7 atoms, 240 k-points, further k-points of its own for the field's response): 59 s on 16 vCPUs (AMD EPYC).", "pydefect, finite-size charge corrections, 11 runs: 2 to 4 s each on 4 vCPUs (Intel Xeon), summing to 32 s.", "Our DFT code, r²SCAN single point, 4 runs (63 atoms, 1 k-point): from 61 s to 2.6 min (spin-polarised) on 4 vCPUs (Intel Xeon), summing to 6.8 min.", "Its runs, timed or not, include those on the perfect crystal, and any on an element, but not those behind its hull of competing phases."]}}